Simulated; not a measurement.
{"formula": "Rh6Be5As", "space_group": "Cmmm", "property": "relaxed structure and formation energy", "method": {"name": "r²SCAN", "program": "dft", "known_error": "On alloys and other crystals with few anions or none in our tests, it missed measured formation enthalpies by 0.05 eV per atom and volumes by 1.5% on average. Its competing phases and elements may have used any of our builds. Put on one zero, their energies agreed within 0.13 meV per atom in nine of ten, but about one magnetic run in fifty ended in another state."}, "notes": ["A learned potential took the relaxation's first steps, and DFT finished it. No distortion of lower symmetry was looked for, except any that an order of spins or orbitals brings, so the crystal may be unstable against one.", "The hull is built from a list of measured and predicted phases of these elements, in the same method. Most of those were relaxed by a learned potential and then loosely by DFT, which in a few left the potential's cell as it was.", "In our tests the cohesive energies of 22 transition metals missed by 0.4 eV per atom on average, and a compound carries its elements' errors in proportion.", "The states at the Fermi level are averaged over about 0.1 eV.", "A label such as Rh1 counts that element's sites, in the structure's order.", "The formation energy is relative to fcc Rh, hcp Be and black As (not its usual form).", "Our list of phases has no other structure of this formula, so none was compared."], "structure": {"cell": {"a": 3.979, "b": 11.955, "c": 5.623}, "sites": [["Rh", "4k", 0, 0, 0.2458], ["Rh", "8n", 0, 0.3327, 0.2465], ["Be", "2b", 0.5, 0, 0], ["Be", "4i", 0, 0.1656, 0], ["Be", "4j", 0, 0.1781, 0.5], ["As", "2c", 0.5, 0, 0.5]], "relaxed_in": "r²SCAN", "before_relaxation": {"source": "a calculated one from the Alexandria database", "space_group": "Cmmm", "cell": {"a": 4.008, "b": 12.033, "c": 5.676}, "sites": [["Rh", "4k", 0, 0, 0.245], ["Rh", "8n", 0, 0.3324, 0.2462], ["Be", "2b", 0.5, 0, 0], ["Be", "4i", 0, 0.1657, 0], ["Be", "4j", 0, 0.1777, 0.5], ["As", "2c", 0.5, 0, 0.5]]}}, "values": {"formation_energy_eV_per_atom": -0.647, "energy_above_hull_meV_per_atom": 0, "cohesive_energy_eV_per_atom": 5.19, "band_gap_eV": 0.0, "states_at_fermi_level_per_eV_per_atom": 0.22, "unenhanced_sommerfeld_coefficient_mJ_per_K2_per_mol_of_atoms": 0.52, "density_g_per_cm3": 9.16, "volume_Å3_per_atom": 11.14, "magnetic_order": "none", "dimensions_of_bonding": 3, "is_polar": false, "nearest_neighbours_Å": {"Rh–Be": 2.33, "Rh–As": 2.45}, "neighbours": {"Rh1": "6 Be (2 at 2.41, 2 at 2.42 and 2 at 2.56 Å), 2 As at 2.45 Å and 6 Rh (1 at 2.76, 4 at 2.82 and 1 at 2.86 Å)", "Rh2": "7 Be at 2.33 to 2.45 Å, 1 As at 2.46 Å and 6 Rh at 2.77 to 2.85 Å", "Be1": "8 Rh (4 at 2.42 and 4 at 2.43 Å), 4 Be at 2.81 Å and 2 As at 2.81 Å", "Be2": "8 Rh (2 at 2.41, 4 at 2.42 and 2 at 2.43 Å) and 6 Be (2 at 2.81, 2 at 2.82 and 2 at 2.83 Å)", "Be3": "8 Rh (2 at 2.33, 4 at 2.45 and 2 at 2.56 Å) and 4 Be (2 at 2.63 and 2 at 2.82 Å)", "As": "8 Rh (4 at 2.45 and 4 at 2.46 Å) and 2 Be at 2.81 Å [AsRh₈ cube]"}, "lowest_mixture_of_other_formulas": [{"formula": "RhBe", "space_group": "Pm-3m", "share_of_atoms": 0.833, "formation_energy_eV_per_atom": -0.631, "structure_is_from": "the Materials Project"}, {"formula": "RhAs2", "space_group": "P2_1/c", "share_of_atoms": 0.083, "formation_energy_eV_per_atom": -0.568, "structure_is_from": "the Materials Project"}, {"formula": "Rh2As", "space_group": "Fm-3m", "share_of_atoms": 0.083, "formation_energy_eV_per_atom": -0.525, "structure_is_from": "the Materials Project"}], "energy_above_that_mixture_meV_per_atom": -30}, "notes_on_the_results": {"notes": ["The relaxed crystal is itself among the listed phases, one from Alexandria.", "No lower state came from starting with parallel spins."]}, "run_times": {"relaxation_and_ground_state": ["The learned potential PET-MAD, first guess at the structure, which DFT may not use (12 atoms): 12 s on 4 vCPUs (AMD EPYC).", "r²SCAN single point, 4 runs (12 atoms): from 8 s (72 k-points, spin-polarised) to 69 s (648 k-points) on 4 vCPUs, summing to 97 s.", "r²SCAN single point (12 atoms, 270 k-points, spin-polarised, light settings): 5 s on 16 vCPUs (AMD EPYC).", "r²SCAN relaxation (12 atoms, 320 k-points, 4 steps): 23 s on 4 vCPUs (Intel Xeon 6975P-C).", "r²SCAN single point with band energies (12 atoms, 320 k-points, bands at 261 k-points): 13 s on 16 vCPUs (Intel Xeon).", "Together these used 14 vCPU-minutes."]}}